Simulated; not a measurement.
{"step": "NiCl* → Ni* + Cl*", "face": "Ni₂Al₃(10-11)", "about": "Part of a network of reactions for the thermal atomic layer deposition of Ni2Al3 on itself. The slab was cut from the crystal at rev-vdW-DF2's lattice (a = 4.023, c = 4.895 Å), and is 8.5 Å thick, with its lowest 56% of atoms held and Al outermost. In rev-vdW-DF2 it had the lowest surface energy of 27 endings of 9 low-index faces that aren't polar, each in its smallest cell, at chemical potentials midway between those of the film's equilibria with its two neighbouring solids. In rev-vdW-DF2's tests of this slab with Cl, CO and an adatom, a finer k-mesh than the energies' moved an energy of adsorption by up to 0.01 eV (0.9%), a wider cell (where the site was the same) by 0.01 eV (0.9%), and more held layers by 0.04 eV (2.9%), where the percentages are of those energies' mean size.", "method": "Plane-wave PAW DFT in our DFT code. rev-vdW-DF2 made the structures and vibrations, from starts that learned potentials proposed, and r²SCAN+rVV10, optB88-vdW and RPBE are single points on those structures. optB88-vdW is close kin to rev-vdW-DF2, so their agreement shows little, and RPBE has no dispersion, so it binds large fragments too weakly. A star marks what is adsorbed. Each fragment is alone in its cell on a clean face, where a film that grows is crowded and rough. Energies are electronic, with no zero-point energy unless they say so. The slab is Al60Ni30, with its lowest 50 atoms held, in a cell of 1.21 nm² by 25 Å, with a dipole correction. Its k-mesh is 2×2 shifted for structures and 3×3 for energies, which are extrapolated from a Gaussian smearing of 0.2 eV. Each energy had a search for lower electronic states. rev-vdW-DF2's also tested for a magnet, and the other methods have spin only where it found one. Wavenumbers are with the slab held still, so by the reduced mass the stretch of a bond to one of its atoms is too low, by up to about half where that atom is much the lighter. Reactants and products are each at their lowest found, and apart, from runs that aren't among those timed here. Atoms count as bonded within 1.22 times the sum of their covalent radii plus 0.1 Å, and hollows of different stacking aren't told apart.", "search": "The learned potential PET-MAD began 18 scans and 40 guesses with the bonds half made, and refined the lowest, which it also tried at 24 other places. Another learned potential climbed from 32 copies of the lowest tops. DFT tried 2 of the lowest paths, and a lower one may exist. Moves between sites and conformers are taken to be faster than the step. One calculator jumped between all these structures, which is the likely cause of any warning on its trajectory's energy.", "known_errors": ["Against 15 barriers of small molecules on Ru, Rh, Ir and NiAl, derived from measurements (three are those of functionals that match molecular beams, one of them RPBE), the mean absolute error was 0.41 eV (46% of the mean size) in rev-vdW-DF2, 0.50 (55%) in r²SCAN+rVV10, 0.35 (39%) in optB88-vdW and 0.16 (18%) in RPBE. On average rev-vdW-DF2 put the 7 from the gas 0.56 eV (77%) too low, the 5 splittings on the surface 0.29 eV (31%) too low and the 3 recombinations 0.28 eV (22%) too high. In rev-vdW-DF2, 29 differences between them of over 0.2 eV (0.87 on average) were 58% off, and 86% had the right sign. So rev-vdW-DF2 missed our pass mark (0.2 eV and 25%, with differences under 50% off and 85% right in sign). RPBE met it. Trends between faces are barely tested. No measured case had a halogen, a precursor or a large ligand, or was on Mo or a silicide.", "In all 26 whole reactions that were checked against tabulated enthalpies (of metal halides, carbonyls and RuO₄), all four methods put the way from the gaseous precursor to the film too far uphill, by a mean 1.6 to 1.9 eV a molecule (47% to 57% of the mean size). Their spread doesn't show this error, and how it's shared among the steps is unknown.", "A random 162 steps were searched again on PET-MAD alone, about three times as hard and from another seed. In rev-vdW-DF2 its top was over 0.1 eV lower (about 14% of a typical barrier) in 24, and that much higher in 11. Only 10 of the lower ones were converged saddles that lead to the products, and those were at most 0.5 eV lower.", "As a test of the program alone, VASP made r²SCAN+rVV10 single points on the same structures for 1099 steps of smaller fragments without spin. Its barriers differed from our DFT code's by a mean 0.004 eV (0.6% of their mean size), and by at most 0.03."], "outcome": "The top is a saddle that was converged on DFT's forces, with a negative curvature along its mode. DFT relaxations from its two sides gave the structures before and after it. Those could stop at 0.05 eV/Å, so either may be a shelf and no true minimum.", "top_above_the_reactants_eV": {"rev-vdW-DF2": 0.33, "r²SCAN+rVV10": 0.45, "optB88-vdW": 0.31, "RPBE": 0.35, "range": "0.14 eV, 39% of their mean size (0.14 eV without RPBE)"}, "reaction_energy_eV": {"rev-vdW-DF2": 0.13, "r²SCAN+rVV10": 0.29, "optB88-vdW": 0.11, "RPBE": 0.12, "range": "0.18 eV, 111% of their mean size (0.18 eV without RPBE)", "signs": "agree"}, "rates": {"about": "By transition-state theory, at kT/h over the highest in free energy of the top and the two sides, with no tunnelling, diffusion or count of equivalent paths. Where two fragments meet, a constant is per site, and is to be multiplied by both coverages. The adsorbate's atoms vibrate harmonically on a rigid slab, with imaginary modes and those under 50 cm⁻¹ raised to that, which understates the entropy of what is loosely bound.", "°C": [200, 300, 400], "forward": {"rev-vdW-DF2_zero_point_change_to_the_top_eV": -0.01, "rev-vdW-DF2_prefactor_over_the_top_at_300_°C_per_s": "3.2e+12", "log10_rate_constant_per_s": {"rev-vdW-DF2": [9.1, 9.7, 10.1], "r²SCAN+rVV10": [7.8, 8.6, 9.2], "optB88-vdW": [9.3, 9.8, 10.3], "RPBE": [8.9, 9.5, 10.0], "range": [1.5, 1.2, 1.1], "range_without_RPBE": [1.5, 1.2, 1.1]}}, "backward": {"rev-vdW-DF2_zero_point_change_to_the_top_eV": -0.01, "rev-vdW-DF2_prefactor_over_the_top_at_300_°C_per_s": "2.9e+12", "log10_rate_constant_per_s": {"rev-vdW-DF2": [10.4, 10.8, 11.0], "r²SCAN+rVV10": [10.7, 11.0, 11.3], "optB88-vdW": [10.3, 10.7, 11.0], "RPBE": [10.1, 10.5, 10.8], "range": [0.6, 0.5, 0.5], "range_without_RPBE": [0.4, 0.3, 0.3]}}}, "in_rev-vdW-DF2": {"apart": {"NiCl*": "Ni to 4 Al; Cl to 1 Al", "Ni*": "Ni to 4 Al", "Cl*": "Cl to 2 Al"}, "along_the_path": {"before": {"eV_against_the_top_on_the_structures_mesh": -0.33, "parting_Ni1–Cl2_Å": 2.28, "bonded": "Ni to 4 Al; Cl to 1 Al"}, "top": {"eV_against_the_top_on_the_structures_mesh": 0.0, "parting_Ni1–Cl2_Å": 3.02, "bonded": "Ni to 4 Al; Cl to 2 Al"}, "after": {"eV_against_the_top_on_the_structures_mesh": -0.07, "parting_Ni1–Cl2_Å": 3.58, "bonded": "Ni to 4 Al; Cl to 2 Al"}}, "at_the_top": {"bonds_to_the_slab_Å": {"Ni1–Al(s)": [2.32, 2.37, 2.38, 2.39], "Cl2–Al(s)": [2.34, 2.76]}, "bader_charge_e": -2.5, "bader_charges_e": {"Ni1": -1.68, "Cl2": -0.83}, "work_function_eV": {"clean": 3.87, "with_it": 4.13}, "largest_move_of_a_slab_atom_Å": 0.3, "wavenumbers_cm-1": "78i 79 151 156 195 223", "structure_Å": "Ni1 0.00 0.00 1.43; Cl2 0.87 2.79 2.19; Al(s) 1.68 -0.97 0.04; Al(s) -1.60 0.97 -0.03; Al(s) 1.05 1.71 0.13; Al(s) -0.93 -1.65 0.08; Al(s) 0.46 4.53 0.09"}}, "run_times": ["a search for a fragment's poses with the learned potential PET-MAD (92 atoms): 239 s on 16 vCPUs (Intel Xeon).", "a search for a step's saddles with the learned potential PET-MAD (92 atoms): 334 s on 16 vCPUs (Intel Xeon).", "rev-vdW-DF2 search for a saddle and its ends in our DFT code, with the learned potential PET-MAD choosing the steps (92 atoms): 659 s on 16 vCPUs (AMD EPYC).", "rev-vdW-DF2 relaxation of a slab in our DFT code (90 atoms): 31 s on 16 vCPUs (AMD EPYC).", "rev-vdW-DF2 single point on a slab in our DFT code, with a search for lower electronic states, 3 runs (90 to 92 atoms): 43 to 650 s each on 16 vCPUs (Intel Xeon).", "r²SCAN+rVV10 single point on a slab in our DFT code, with a search for lower electronic states, 2 runs (90 to 92 atoms): 135 to 197 s each on 16 vCPUs (AMD EPYC, Intel Xeon).", "optB88-vdW single point on a slab in our DFT code, with a search for lower electronic states, 2 runs (90 to 92 atoms): 32 to 54 s each on 16 vCPUs (AMD EPYC).", "RPBE single point on a slab in our DFT code, with a search for lower electronic states, 2 runs (90 to 92 atoms): 42 to 48 s each on 16 vCPUs (AMD EPYC, Intel Xeon).", "searches for saddles and their ends with a learned potential, and not DFT (92 atoms): 21 s on one shared H100.", "rev-vdW-DF2 force constants of an adsorbate by finite differences in our DFT code (92 atoms): 173 s on 16 vCPUs (AMD EPYC)."]}